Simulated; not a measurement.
{"formula": "CrFeNi3", "space_group": "C2/m", "property": "plasma frequency and Fermi velocity", "method": {"name": "r²SCAN", "program": "The DFT code and BoltzTraP2 26.3.1", "known_error": "In our tests on 28 metals, its plasma frequencies missed the measured ones by 13% in the median and were mostly too high, most of all in the magnets Fe and FeSn, at 1.7 and 2.6 times the measured."}, "notes": ["BoltzTraP2 interpolated the bands from 2118 irreducible k-points. The sums over the Fermi surface are at 300 K, without spin–orbit coupling. The plasma frequency is Drude's, unscreened. All electrons are taken to have one mean free path λ, which isn't calculated. Correlations that make electrons heavier are left out.", "These are the figures of the magnetic order that is given, and can change much with that order.", "The remaining notes are on the crystal's structure and ground state.", "r²SCAN puts the magnetic metals Cr, Fe and Co too low in energy beside many of their compounds, so one that has been made can seem unstable, most of all where that element is among its competing phases.", "r²SCAN can give a metal moments that are too large, or that the real one lacks, and can choose the wrong order."], "structure": {"cell": {"a": 7.984, "b": 3.559, "c": 7.978, "beta": 89.78}, "sites": [["Cr", "4i", 0.1518, 0, 0.4464], ["Fe", "4i", 0.3535, 0, 0.0559], ["Ni", "4i", 0.0532, 0, 0.146], ["Ni", "4i", 0.2446, 0, 0.7575], ["Ni", "4i", 0.4532, 0, 0.3435]], "relaxed_in": "r²SCAN", "starting_structure": "a calculated one from the Alexandria database"}, "values": {"plasma_frequency_eV": 2.46, "rms_fermi_velocity_1e5_m_per_s": 1.76, "resistivity_times_mean_free_path_1e-16_ohm_m2": 16.8, "lowest_plasma_frequency_eV": 1.46, "highest_plasma_frequency_eV": 2.87, "resistivity_times_mean_free_path_along_best_axis_1e-16_ohm_m2": 12.1, "resistivity_times_mean_free_path_along_worst_axis_1e-16_ohm_m2": 36.8}, "ground_state": {"method": "r²SCAN", "program": "dft", "energy_above_hull_meV_per_atom": 125, "magnetic_order": "antiferromagnetic"}, "notes_on_the_results": {"notes": ["The plasma frequency is 2.87 eV along b, 2.78 at 3° from a and 1.46 at 3° from the normal to the ab plane, with a root mean square of 2.46. On their own k-mesh, these sums have 0.84 states per eV and atom at the Fermi level.", "The resistivity times λ is 12.1 × 10⁻¹⁶ Ω m² along b, 14.6 at 5° from a and 36.8 at 5° from the normal to the ab plane, with a harmonic mean of 16.8."]}, "run_times": {"this_property": ["r²SCAN single point with band energies, 21 runs (20 atoms, 432 k-points, spin-polarised): from 42 s (bands at 143 k-points) to 4.2 min (bands at 235 k-points) on 16 vCPUs, summing to 31 min.", "BoltzTraP2, band interpolation and Boltzmann transport, 4 runs (20 atoms, 30 bands): from 6 s (96 irreducible k-points) to 28 s (2,118 irreducible k-points) on 4 vCPUs (Intel Xeon), summing to 51 s.", "Together these used 8.4 vCPU-hours."]}}